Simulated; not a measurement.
{"formula": "Li4FeGeO6", "space_group": "C2", "property": "effective masses", "method": {"name": "r²SCAN+U without spin–orbit coupling or phonons, as the bare bands' conductivity masses, averaged over each edge's carriers at 300 K", "program": "The DFT code and BoltzTraP2 26.3.1"}, "notes": ["A carrier's mass is the harmonic mean over directions.", "The distance to the next band is the least at one k-point, among the states within 0.1 eV of the edge.", "The moments are held in their order, which a real crystal may have lost at 300 K. Another order, even of nearly the same energy, can halve or double a heavy mass.", "These masses can depend strongly on the U, and with the same U two codes differed by a quarter in one of our tests. Real carriers in such a crystal may hop as small polarons, which are left out.", "The remaining notes are on the crystal's structure and ground state.", "In our tests on oxides, the gap in r²SCAN with a U missed measured ones by 0.5 eV on average, and was about as often too wide as too narrow.", "r²SCAN+U can choose the wrong magnetic order, or give one to a crystal that really has none."], "caution": "Some of these results are doubtful; see the notes after them.", "structure": {"cell": {"a": 4.916, "b": 8.719, "c": 5.003, "beta": 108.19}, "sites": [["Li", "2a", 0, 0, 0], ["Li", "2a", 0, 0.3161, 0], ["Li", "2a", 0, 0.6528, 0], ["Li", "2b", 0, 0.1578, 0.5], ["Fe", "2b", 0, 0.8272, 0.5], ["Ge", "2b", 0, 0.4972, 0.5], ["O", "4c", 0.2221, 0.6523, 0.7295], ["O", "4c", 0.2341, 0.4804, 0.2698], ["O", "4c", 0.2435, 0.8391, 0.2824]], "relaxed_in": "r²SCAN+U (U = 2.5 eV on Fe)", "starting_structure": "a calculated one from the Open Quantum Materials Database"}, "values": {"electron_mass_mₑ": 5.6, "electron_masses_by_direction_mₑ": {"at 12° from [10−1]": 4.4, "along b": 6.0, "at 13° from [101]": 7.4}, "electron_density_of_states_mass_mₑ": 6.2, "effective_density_of_conduction_states_at_300_K_per_cm3": 3.8e+20, "distance_to_the_next_conduction_band_of_its_spin_eV": 1.35, "hole_mass_mₑ": 3.1, "hole_masses_by_direction_mₑ": {"along b": 1.8, "at 14° from the normal to the ab plane": 2.5, "at 14° from a": 39}, "hole_density_of_states_mass_mₑ": 5.5, "effective_density_of_valence_states_at_300_K_per_cm3": 3.3e+20, "distance_to_the_next_valence_band_of_its_spin_eV": 0.95}, "ground_state": {"method": "r²SCAN+U", "program": "dft", "energy_above_hull_meV_per_atom": 12, "magnetic_order": "antiferromagnetic", "kind_of_order_is_decided_in_this_method": false}, "notes_on_the_results": {"notes": ["The gap of these bands, 0.51 eV, is well under HSE06's, 1.62, but HSE06 can overstate the gaps of such compounds, so either may be the nearer.", "The real crystal may be a metal, without these band edges.", "The magnetic cell is twice as large as the crystal's primitive cell. That folds the bands, so the next band can be the same one, brought from another wavevector.", "The remaining notes are on the crystal's structure and ground state.", "The magnetic order is undecided, since the lowest states are too close to rank with confidence.", "The gap depends on the order: in r²SCAN+U and on the same k-points, another state, with a net moment of 4.0 μB per formula unit, has a gap that is 0.17 eV narrower."], "on_the_method": {"known_error": "We have no test on magnets or on bands as narrow as its electrons' and holes', whose masses depend strongly on the functional and the U, and whose real carriers often hop as small polarons."}}, "run_times": {"this_property": ["r²SCAN+U single point with band energies, 5 runs (24 atoms, 256 k-points, spin-polarised): from 31 s (bands at 2 k-points) to 2.6 min (bands at 320 k-points) on 16 vCPUs (Intel Xeon), summing to 7.4 min.", "BoltzTraP2, band interpolation and Boltzmann transport (24 atoms, 4 bands, 353 irreducible k-points): 5 s on 4 vCPUs (Intel Xeon).", "Together these used 2.0 vCPU-hours."]}}